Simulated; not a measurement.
{"formula": "Ti3VRh12", "space_group": "P4/mmm", "property": "plasma frequency and Fermi velocity", "method": {"name": "r²SCAN", "program": "The DFT code and BoltzTraP2 26.3.1", "known_error": "In our tests on 28 metals, its plasma frequencies missed the measured ones by 13% in the median and were mostly too high, most of all in the magnets Fe and FeSn, at 1.7 and 2.6 times the measured."}, "notes": ["BoltzTraP2 interpolated the bands from 11025 irreducible k-points. The sums over the Fermi surface are at 300 K, without spin–orbit coupling. The plasma frequency is Drude's, unscreened. All electrons are taken to have one mean free path λ, which isn't calculated. Correlations that make electrons heavier are left out."], "values": {"plasma_frequency_eV": 5.54, "rms_fermi_velocity_1e5_m_per_s": 4.92, "resistivity_times_mean_free_path_1e-16_ohm_m2": 8.47, "lowest_plasma_frequency_eV": 5.11, "highest_plasma_frequency_eV": 5.75, "resistivity_times_mean_free_path_along_best_axis_1e-16_ohm_m2": 7.89, "resistivity_times_mean_free_path_along_worst_axis_1e-16_ohm_m2": 9.92}, "structure": {"cell": {"a": 3.808, "c": 15.24}, "sites": [["Ti", "1a", 0, 0, 0], ["Ti", "2g", 0, 0, 0.2497], ["V", "1b", 0, 0, 0.5], ["Rh", "1c", 0.5, 0.5, 0], ["Rh", "1d", 0.5, 0.5, 0.5], ["Rh", "2h", 0.5, 0.5, 0.2519], ["Rh", "4i", 0, 0.5, 0.126], ["Rh", "4i", 0, 0.5, 0.3789]], "relaxed_in": "r²SCAN", "starting_structure": "a calculated one from the Alexandria database"}, "ground_state": {"method": "r²SCAN", "program": "dft", "energy_above_hull_meV_per_atom": 0, "magnetic_order": "none"}, "notes_on_the_results": {"notes": ["The plasma frequency is 5.75 eV in the ab plane and 5.11 along c, with a root mean square of 5.54. On their own k-mesh, these sums have 0.67 states per eV and atom at the Fermi level.", "The resistivity times λ is 7.89 × 10⁻¹⁶ Ω m² in the ab plane and 9.92 along c, with a harmonic mean of 8.47."]}, "run_times": {"this_property": ["r²SCAN single point with band energies, 37 runs (16 atoms, 200 k-points): from 16 s (bands at 45 k-points) to 2.0 min (bands at 582 k-points) on 16 vCPUs, summing to 34 min.", "BoltzTraP2, band interpolation and Boltzmann transport, 5 runs (16 atoms, 18 bands): from 7 s (45 irreducible k-points) to 37 s (1,539 irreducible k-points) on 4 vCPUs (AMD EPYC), summing to 73 s.", "BoltzTraP2, band interpolation and Boltzmann transport, 2 runs (16 atoms, 18 bands): 2.4 min (4,075 irreducible k-points) and 11 min (11,025 irreducible k-points) on 32 vCPUs (AMD EPYC).", "Together these used 16 vCPU-hours."]}}